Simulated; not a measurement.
{"title": "On amorphous HfF₄, one Hf atom takes 4 HCOO in exchange for the surface's halide", "sort": "ligand exchange", "process": "A model of a step in thermal atomic layer etching. Materials and reagents are varied systematically, so this pair needn't be a known or workable etch.", "surface": "amorphous HfF₄. The reacting atom is one of the top Hf atoms, chosen for its low coordination. It starts with 6 F as neighbours, of which 2 F are terminal.", "notation": "Each energy is that of its equation's right side less the left, so it's negative where energy is released. What isn't in square brackets is a gas.", "series": [{"series": "On fluorides and fluorinated surfaces, a metal atom takes 4 HCOO in exchange for the surface's halide", "what_changes": "the surface", "here": "amorphous HfF₄"}, {"series": "On surfaces of HfF₄, a metal atom takes 4 HCOO in exchange for the surface's halide", "what_changes": "the face or the site", "here": "amorphous HfF₄"}, {"series": "On amorphous HfF₄, one Hf atom takes 4 of an anionic ligand in exchange for the surface's halide", "what_changes": "the ligand", "here": "HCOO"}, {"series": "On amorphous HfF₄, one Hf atom takes one HCOO after another", "what_changes": "their number", "here": 4}, {"series": "On fluorides and fluorinated surfaces, a metal atom takes as many HCOO as its valence", "what_changes": "the surface", "here": "amorphous HfF₄"}], "method": {"slab": "The slab is the lowest of 16 melts that were quenched within about 25 ps by the learned potential PET-MAD with D3(BJ). Both its sides were relaxed in r²SCAN+rVV10 before its lowest atoms were held. For this record DFT relaxed all but the 41 held atoms of the slab's 105 (Hf₂₁F₈₄), in a periodic cell of 11.80 by 11.80 Å at 90° (1.39 nm²) that is 30 Å high.", "dft": "Plane-wave PAW DFT in our DFT code, with a cutoff of 570 eV (around which the plane waves fade out), the Γ point alone, Gaussian smearing of 0.02 eV and a dipole correction. Each gas is one molecule in a box, at the same cutoff. Structures were converged on r²SCAN+rVV10's own forces, to 0.03 eV/Å unless a doubt says otherwise, by our optimiser, in which a learned potential only chooses the next point. Each energy is then a single point with a search for lower electronic states, magnetic ones included. The values in HSE06-D3(BJ), rev-vdW-DF2, RPBE and ωB97M-V are such single points on r²SCAN+rVV10's structures, and not those methods' own minima or saddles. RPBE has no dispersion term, so can put a state that dispersion binds, as it does a large adsorbed molecule, far too high.", "search": "Each changed surface was searched with the potential PET-MAD-S 1.6, learned from r²SCAN without spin, with D3(BJ) added, in 480 to 528 relaxations from random starts, short hot dynamics, ligands placed anew and hops of anions. Only forms in which every ligand is whole and bonded to the reacting atom, and no other metal atom has moved by over 1.6 Å, were counted. Those counts include a deeper search, from new starts and with more moves of anions, for the surface with 3 HCOO on its Hf atom and 3 F fewer, the surface with 4 HCOO on its Hf atom and 4 F fewer and the surface without its Hf atom and 4 F. More starts were then made from these states' forms and their relatives' (with other ligands, or more or fewer, on this slab or a like one), and most were first relaxed and ranked with a second learned potential. Such a start led DFT to the given form of [the surface with 3 HCOO on its Hf atom and 3 F fewer] and [the surface with 4 HCOO on its Hf atom and 4 F fewer]. This record's counts and times leave out that ranking, and the starts that weren't kept. Molecules' shapes and spins were searched with the learned potential OrbMol-v2. DFT relaxed the lowest one or few of each, and its own lowest is given. A lower form may exist."}, "known_errors": ["This sort missed our check against the temperatures at which chlorosilanes and TiCl₄ begin to etch fluoride powders, which tests only an order. Over 17 cases, the energy of an atom's whole removal from one flat face in r²SCAN+rVV10 put 28 of 38 like pairs (74%) in the measured order, where the mark was 75% and chance gives 50%. Those cases rest on seven slabs, and no other ligand or sort of surface was tested.", "A search with twice the effort and another seed led DFT to a form of one of the changed surfaces over 0.1 eV lower in 11 of 46 repeated cases (by up to 1.33 eV). Those repeats were made without any deeper search. On halides, slabs with 1.5 to 2.1 times the atoms changed 12 cases' energies by 0.076 eV on average (2.1% of their mean size), and by at most 0.22. VASP, on the same structures and where it found the same total moments, changed 26 cases' energies by 0.035 eV on average (1.3% of their mean size), and by at most 0.18. A finer k-mesh changed 24 cases' energies by 0.007 eV on average (0.2% of their mean size), and by at most 0.08.", "With two or more ligands on the atom, one search alone can miss a far lower form. ", "Molecules and crystals passed our check of the changes between like cases, against measured or tabulated enthalpies, which include the vibrations that these energies lack. r²SCAN+rVV10's mean errors, with their shares of the enthalpies' mean size, were 0.17 eV (5%) for 19 sublimations of halides, 0.10 eV (9%) for 13 gaseous dimers and adducts, 0.31 eV (33%) for 9 gas reactions that each exchange two to four F for Cl (half of it from InF₃ alone) and 0.33 eV (35%) for 4 reactions that form gaseous acetylacetonates. In the first two groups its values mostly lie above the enthalpies. On r²SCAN+rVV10's structures the four shares were 4, 8, 50 and 52% in HSE06-D3(BJ); 11, 10, 39 and 46% in rev-vdW-DF2; 43, 42, 41 and 53% in RPBE; 4, 5, 35 and 24% in ωB97M-V.", "Energies are electronic ones, extrapolated to no smearing, with no zero-point, thermal or entropy terms and no spin–orbit coupling. They hold for this slab and coverage, and the slab's size wasn't varied for this case.", "These are differences between minima. No barrier was calculated, nor any decomposition of the ligands, and each gas is the one written molecule, though some would condense or form larger ones."], "doubts": ["An amorphous surface has many unlike sites, and this is one site of one small model."], "values": [{"quantity": "energy to take up the last ligand from its acid", "definition": "[the surface with 3 HCOO on its Hf atom and 3 F fewer] + HCOOH → [the surface with 4 HCOO on its Hf atom and 4 F fewer] + HF", "eV": {"r²SCAN+rVV10": 0.05, "HSE06-D3(BJ)": 0.11, "rev-vdW-DF2": 0.15, "RPBE": 0.64, "ωB97M-V": 0.0}, "agreement": "The 4 methods with dispersion span 0.15 eV. RPBE, without dispersion, has the same sign as r²SCAN+rVV10."}, {"quantity": "energy for the atom to leave with its ligands", "definition": "[the surface with 4 HCOO on its Hf atom and 4 F fewer] → [the surface without its Hf atom and 4 F] + Hf(HCOO)₄", "eV": {"r²SCAN+rVV10": 4.19, "HSE06-D3(BJ)": 3.94, "rev-vdW-DF2": 3.36, "ωB97M-V": 4.36}}, {"quantity": "energy for the atom to leave as its plain halide", "definition": "[the starting surface] → [the surface without its Hf atom and 4 F] + HfF₄", "eV": {"r²SCAN+rVV10": 3.0, "HSE06-D3(BJ)": 2.72, "rev-vdW-DF2": 2.23, "ωB97M-V": 3.05}}, {"quantity": "energy of the whole removal from this site", "definition": "[the starting surface] + 4 HCOOH → [the surface without its Hf atom and 4 F] + Hf(HCOO)₄ + 4 HF", "eV": {"r²SCAN+rVV10": 3.59, "HSE06-D3(BJ)": 3.46, "rev-vdW-DF2": 3.14, "RPBE": 2.42, "ωB97M-V": 3.54}, "agreement": "The 4 methods with dispersion agree on the sign, and span 0.45 eV, or 13% of r²SCAN+rVV10's value. RPBE, without dispersion, has the same sign as r²SCAN+rVV10."}], "states": {"about": "All of these are r²SCAN+rVV10's, unless a key names another method. An atom's number is its place in the cell, and a bonded neighbour is any atom within about 1.3 times the sum of the covalent radii. A slab's gap and edges are those of the whole thin slab at its k-points, surface states and underside included, so they aren't the material's own. Where a molecule has no bound empty level, its LUMO is a state of its box. The dipole is the whole cell's, and is positive where its positive end is on top. Numbers differ from state to state. Positions are those of the reacting atom, its ligands and their bonded neighbours, or of the atoms around a vacancy, with the vacuum along +z.", "each": [{"state": "the starting surface", "formula": "Hf₂₁F₈₄", "bonded_neighbours_Å": {"Hf101": "F58 1.88, F29 1.88, F81 2.06, F43 2.08, F40 2.08, F64 2.14"}, "bonds_that_tie_it_to_the_surface_Å": {"Hf101": [2.06, 2.08, 2.08, 2.14]}, "bader_charges_e": {"Hf101": 2.89}, "gap_eV": {"r²SCAN+rVV10": 6.51, "HSE06-D3(BJ)": 8.09}, "band_edges_from_the_vacuum_eV": {"r²SCAN+rVV10": {"highest_filled": -10.42, "lowest_empty": -3.9}, "HSE06-D3(BJ)": {"highest_filled": -11.54, "lowest_empty": -3.45}}, "dipole_e_Å": 0.31, "positions_Å": "F29 11.54 6.23 16.30; F40 10.16 8.56 15.70; F43 10.86 7.35 13.63; F58 8.60 5.91 16.45; F64 8.46 6.97 13.86; F81 10.44 4.86 14.20; Hf101 9.96 6.53 15.32"}, {"state": "the surface with 3 HCOO on its Hf atom and 3 F fewer", "formula": "Hf₂₁C₃H₃O₆F₈₁", "other_starts_relaxed_by_dft_lie_higher_by_eV": [0.07, 0.11, 0.34, 0.35, 0.39, 0.41], "bonded_neighbours_Å": {"Hf98": "F29 1.89, F78 2.06, F41 2.08, F61 2.14, O105 2.13, O111 2.14, O107 2.20"}, "bonds_that_tie_it_to_the_surface_Å": {"Hf98": [2.06, 2.08, 2.14]}, "ligands'_bonds_to_metal_atoms_Å": ["HCOO: O103–Hf96 2.15, O105–Hf98 2.13", "HCOO: O107–Hf87 2.33, O107–Hf98 2.20, C108–Hf87 2.71, O109–Hf87 2.30", "HCOO: O111–Hf98 2.14, O113–Hf89 2.14"], "rise_from_its_starting_place_Å": 0.07, "bader_charges_e": {"Hf98": 2.88, "O103": -1.26, "O105": -1.25, "O107": -1.29, "O109": -1.21, "O111": -1.28, "O113": -1.27, "sum over the ligands": -2.02}, "gap_eV": {"r²SCAN+rVV10": 5.68, "HSE06-D3(BJ)": 7.04}, "dipole_e_Å": 0.88}, {"state": "the surface with 4 HCOO on its Hf atom and 4 F fewer", "formula": "Hf₂₁C₄H₄O₈F₈₀", "other_starts_relaxed_by_dft_lie_higher_by_eV": [0.05, 0.23, 0.56], "bonded_neighbours_Å": {"Hf97": "F77 2.09, F40 2.10, F60 2.14, O106 2.14, O112 2.14, O114 2.15, O102 2.19, O116 2.28, C115 2.58"}, "bonds_that_tie_it_to_the_surface_Å": {"Hf97": [2.09, 2.1, 2.14]}, "ligands'_bonds_to_metal_atoms_Å": ["HCOO: O102–Hf86 2.30, O102–Hf97 2.19, C103–Hf86 2.70, O104–Hf86 2.31", "HCOO: O106–Hf97 2.14, O108–Hf95 2.14", "HCOO: O110–Hf88 2.13, O112–Hf97 2.14", "HCOO: O114–Hf97 2.15, C115–Hf97 2.58, O116–Hf97 2.28"], "rise_from_its_starting_place_Å": 0.11, "bader_charges_e": {"Hf97": 2.87, "O102": -1.28, "O104": -1.21, "O106": -1.25, "O108": -1.26, "O110": -1.27, "O112": -1.27, "O114": -1.22, "O116": -1.23, "sum over the ligands": -2.67}, "gap_eV": {"r²SCAN+rVV10": 5.23, "HSE06-D3(BJ)": 6.55}, "band_edges_from_the_vacuum_eV": {"r²SCAN+rVV10": {"highest_filled": -8.56, "lowest_empty": -3.34}, "HSE06-D3(BJ)": {"highest_filled": -9.42, "lowest_empty": -2.87}}, "dipole_e_Å": 1.01, "positions_Å": "F40 10.84 7.24 13.81; F60 8.47 6.70 13.83; F77 10.46 4.83 14.13; Hf86 11.44 10.16 15.00; Hf88 4.07 6.33 14.67; Hf95 6.44 2.09 15.34; Hf97 9.85 6.35 15.43; O102 10.02 8.51 15.73; C103 9.46 9.30 16.61; O104 9.83 10.47 16.63; H105 8.69 8.89 17.27; O106 9.69 4.52 16.51; C107 8.84 3.61 16.40; O108 7.85 3.68 15.61; H109 8.96 2.73 17.04; O110 6.13 6.17 15.16; C111 6.71 6.56 16.22; O112 7.95 6.62 16.37; H113 6.08 6.86 17.06; O114 11.91 6.20 16.04; C115 11.66 6.49 17.25; O116 10.48 6.75 17.58; H117 12.48 6.51 17.98"}, {"state": "HCOOH", "formula": "CH₂O₂", "bonded_neighbours_Å": {"H1": "O2 0.97"}, "bader_charges_e": {"H1": 0.59, "O4": -1.21}}, {"state": "HF", "formula": "HF", "bonded_neighbours_Å": {"H1": "F2 0.92"}, "bader_charges_e": {"H1": 0.72, "F2": -0.72}}, {"state": "the surface without its Hf atom and 4 F", "formula": "Hf₂₀F₈₀", "other_starts_relaxed_by_dft_lie_higher_by_eV": [0.06, 0.06, 0.12, 0.28], "bonded_neighbours_Å": {"F39": "Hf86 2.06, Hf93 2.19", "F60": "Hf91 1.89", "Hf86": "F40 1.87, F39 2.06, F75 2.07, F38 2.09, F29 2.10, F41 2.11, F4 2.19", "Hf85": "F17 2.03, F23 2.03, F69 2.04, F49 2.05, F10 2.07, F77 2.08, F63 2.14", "Hf91": "F60 1.89, F30 1.95, F72 2.06, F28 2.10, F66 2.12, F59 2.15, F26 2.18", "F54": "Hf88 1.89", "F77": "Hf85 2.08, Hf99 2.17", "Hf88": "F34 1.89, F54 1.89, F79 2.11, F19 2.13, F64 2.19, F72 2.19, F8 2.30"}, "gap_eV": {"r²SCAN+rVV10": 6.17, "HSE06-D3(BJ)": 7.77}, "dipole_e_Å": 0.2, "positions_Å": "F39 10.83 -3.71 14.05; F54 17.35 -6.09 15.37; F60 8.37 -4.95 13.74; F77 12.93 -8.37 13.70; Hf85 11.38 -7.84 12.42; Hf86 11.46 -1.85 14.67; Hf88 15.67 -5.58 14.66; Hf91 7.07 -4.49 12.45"}, {"state": "Hf(HCOO)₄", "formula": "HfC₄H₄O₈", "other_starts_relaxed_by_dft_lie_higher_by_eV": [0.0], "bonded_neighbours_Å": {"Hf1": "8 O at 2.19 to 2.20, C11 2.55, C7 2.55, C15 2.55, C3 2.55"}, "bader_charges_e": {"Hf1": 2.75, "O2": -1.24, "O4": -1.22, "O6": -1.22, "O8": -1.24, "O10": -1.22, "O12": -1.24, "O14": -1.24, "O16": -1.22}, "homo_lumo_gap_eV": {"r²SCAN+rVV10": 5.24, "HSE06-D3(BJ)": 6.6}, "positions_Å": "Hf1 8.20 7.63 9.77; O2 6.32 7.29 10.85; C3 6.89 6.46 11.62; O4 8.12 6.22 11.47; H5 6.32 5.97 12.42; O6 6.88 7.64 8.01; C7 7.12 6.42 7.80; O8 7.91 5.80 8.59; H9 6.66 5.89 6.96; O10 10.28 6.92 9.85; C11 10.58 7.66 8.87; O12 9.68 8.38 8.34; H13 11.60 7.68 8.47; O14 8.89 9.03 11.31; C15 8.20 9.96 10.79; O16 7.51 9.72 9.76; H17 8.21 10.96 11.23"}, {"state": "HfF₄", "formula": "HfF₄", "bonded_neighbours_Å": {"Hf1": "F5 1.89, F2 1.89, F4 1.89, F3 1.89"}, "bader_charges_e": {"Hf1": 2.78, "F5": -0.69}}]}, "run_times": ["r²SCAN+rVV10 relaxation in our DFT code, with the learned potential PET-MAD choosing the steps, 22 runs (100 to 117 atoms): 50 to 218 s each on 16 vCPUs (AMD EPYC, AMD EPYC 9755, Intel Xeon).", "r²SCAN+rVV10 single point in our DFT code, with a search for lower electronic states, 22 runs (100 to 117 atoms): 89 to 973 s each on 16 vCPUs (AMD EPYC, AMD EPYC 9755, Intel Xeon).", "search for low forms with the learned potential PET-MAD and D3(BJ), 11 runs (100 to 117 atoms): 1,254 to 4,469 s each on 16 vCPUs (AMD EPYC, Intel Xeon).", "search for low forms with the learned potential PET-MAD and D3(BJ) (105 atoms): 1,984 s on 32 vCPUs (AMD EPYC).", "rev-vdW-DF2 single point in our DFT code, with a search for lower electronic states, 5 runs (100 to 117 atoms): 50 to 147 s each on 16 vCPUs (AMD EPYC, AMD EPYC 9755).", "RPBE single point in our DFT code, with a search for lower electronic states, 5 runs (100 to 117 atoms): 32 to 104 s each on 16 vCPUs (AMD EPYC, AMD EPYC 9755, Intel Xeon).", "HSE06-D3(BJ) single point in our DFT code, with a search for lower electronic states (105 atoms): 20 s on one H200.", "ωB97M-V single point in our DFT code, with a search for lower electronic states (105 atoms): 47 s on one H200.", "HSE06-D3(BJ) single point in our DFT code, with a search for lower electronic states, 2 runs (114 to 117 atoms): 21 to 22 s each on one H100.", "ωB97M-V single point in our DFT code, with a search for lower electronic states, 2 runs (114 to 117 atoms): 56 to 66 s each on one H100.", "search for a molecule's low forms with the learned potential OrbMol-v2, 4 runs (2 to 17 atoms): 11 to 76 s each on 8 vCPUs (AMD EPYC, Intel Xeon).", "r²SCAN+rVV10 relaxation of a molecule in our DFT code, with the learned potential OrbMol-v2 choosing the steps, 5 runs (2 to 17 atoms): 12 to 52 s each on 16 vCPUs (AMD EPYC).", "r²SCAN+rVV10 single point of a molecule in our DFT code, with a search for lower electronic states, 3 runs (2 to 5 atoms): 32 to 57 s each on 8 vCPUs (AMD EPYC).", "rev-vdW-DF2 single point of a molecule in our DFT code, with a search for lower electronic states, 3 runs (2 to 5 atoms): 18 to 22 s each on 8 vCPUs (AMD EPYC).", "RPBE single point of a molecule in our DFT code, with a search for lower electronic states, 3 runs (2 to 5 atoms): 9 to 13 s each on 8 vCPUs (AMD EPYC).", "HSE06-D3(BJ) single point of a molecule in our DFT code, with a search for lower electronic states, 2 runs (2 to 5 atoms): 19 to 28 s each on 8 vCPUs (AMD EPYC).", "ωB97M-V single point of a molecule in our DFT code, with a search for lower electronic states, 2 runs (2 to 5 atoms): 66 to 72 s each on 8 vCPUs (AMD EPYC).", "HSE06-D3(BJ) single point in our DFT code, with a search for lower electronic states, 2 runs (100 atoms): 699 to 877 s each on 16 vCPUs (Intel Xeon).", "ωB97M-V single point in our DFT code, with a search for lower electronic states, 2 runs (100 atoms): 3,264 to 3,282 s each on 16 vCPUs (Intel Xeon).", "r²SCAN+rVV10 single point of a molecule in our DFT code, with a search for lower electronic states, 2 runs (17 atoms): 47 to 55 s each on 16 vCPUs (AMD EPYC).", "rev-vdW-DF2 single point of a molecule in our DFT code, with a search for lower electronic states (17 atoms): 29 s on 16 vCPUs (AMD EPYC).", "RPBE single point of a molecule in our DFT code, with a search for lower electronic states (17 atoms): 20 s on 16 vCPUs (AMD EPYC).", "HSE06-D3(BJ) single point of a molecule in our DFT code, with a search for lower electronic states, 2 runs (5 to 17 atoms): 11 s each on one H200.", "ωB97M-V single point of a molecule in our DFT code, with a search for lower electronic states, 2 runs (5 to 17 atoms): 17 to 30 s each on one H100."]}